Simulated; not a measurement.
{"formula": "CaAlSiN3", "space_group": "Cc", "property": "an insulator's optical gap, which is its quasiparticle gap less the exciton's binding", "method": {"name": "G₀W₀ with the Bethe–Salpeter equation, starting from the crystal as relaxed in r²SCAN", "program": "dft", "as_run": ["Optical gap by G₀W₀ and the Bethe–Salpeter equation, in the DFT code, from r²SCAN's states on its structure from r²SCAN. Spin–orbit coupling, phonons and the ions' screening are left out."], "by_quantity": ["optical gap: G₀W₀ and the Bethe–Salpeter equation, for the lowest exciton, which may be dark or indirect"], "in_general": "The lowest singlet exciton's binding energy is taken off G₀W₀'s gap from r²SCAN, which copper can make 1 eV too low. Spin–orbit coupling, phonons and the ions' screening are left out. The result missed 45 measured optical gaps above 3 eV by 0.4 eV on average, against HSE06's 0.8. It was 0.3 eV too high in d⁰ and f⁰ oxides under 5 eV, probably partly because our basis is incomplete, and averaged 0.3 too low above 5 eV. The DFT code calculates the quasiparticle levels and solves the equation. Our own scripts extrapolate both in k-points and basis, subtract the binding from the gap, and use the Wannier–Mott formula for an exciton that is too wide.", "caveats": ["Those differ slightly, which adds to the error of any difference between the runs, and can by itself fail a check.", "No parameter was fitted to measurement, but r²SCAN is G₀W₀'s usual start here because it came nearest to measured gaps in tests, which may have included this crystal.", "Al and Si are usually mixed on one site. Here they are ordered, in Cc."]}, "notes": ["Optical gap by G₀W₀ and the Bethe–Salpeter equation, in the DFT code, from r²SCAN's states on its structure from r²SCAN. Spin–orbit coupling, phonons and the ions' screening are left out."], "values": {"optical_gap_by_G₀W₀_and_the_Bethe–Salpeter_equation_in_eV": 5.18, "energy_of_the_lowest_direct_exciton_by_G₀W₀_and_the_Bethe–Salpeter_equation_in_eV": 5.21, "excess_of_the_least_direct_gap_over_the_band_gap_by_G₀W₀_before_the_exciton_in_eV": 0.04, "binding_energy_of_the_exciton_that_the_optical_gap_counts_in_eV": 0.45, "band_gap_by_G₀W₀_before_the_exciton_in_eV": 5.63, "is_found_to_have_a_dark_or_weak_lowest_exciton_with_no_bright_line_within_0.4_eV_(counted_as_no_if_its_brightness_isn't_calculated)": false}, "structure": {"cell": {"a": 9.85, "b": 5.648, "c": 5.041, "beta": 90.12}, "sites": [["Ca", "4a", 0, 0.1874, 0], ["Al", "4a", 0.1765, 0.3407, 0.4675], ["Si", "4a", 0.3278, 0.1569, 0.9725], ["N", "4a", -0.0051, 0.2535, 0.5072], ["N", "4a", 0.2164, 0.3604, 0.1046], ["N", "4a", 0.2921, 0.1157, 0.6307]], "relaxed_in": "r²SCAN", "starting_structure": "a guess, made by putting its elements into the structure of NaSi2N3 from the Materials Project"}, "notes_on_the_results": {"notes": ["Band gap by G₀W₀: 5.63 eV, indirect, from a point near k = (0, 0, 0.17) to Γ. At their nearest, the two edges' k-points lie 0.21 Å⁻¹ apart. The least direct gap is 5.66 eV, at Γ. Here k is in the reciprocal axes of the conventional cell.", "On r²SCAN's bands, all moved by one shift, the equation binds the lowest singlet exciton by 0.47 eV below the least direct gap, with an electronic permittivity of 4.00 in the random-phase approximation, after numerical corrections to the 0.50 and 0.47 eV that meshes of 80 and 162 k-points give. On G₀W₀'s own levels, by a run on a coarse mesh, that becomes 0.45 eV.", "The lowest singlet is bright.", "Optical gap: 5.18 eV, with a numerical error of about 0.08 eV. The binding energy is taken off the band gap, which lies a little under the least direct one."], "on_the_method": {"uncertainty_of_the_calculation": {"optical gap": "0.08 eV"}}}, "run_times": {"this_calculation": ["G₀W₀@r²SCAN quasiparticle energies with their ground state, 3 runs (12 atoms, 350 bands, 100 eV screening cutoff): from 11 s (6 k-points) to 62 s (48 k-points) on 4 vCPUs (AMD EPYC), summing to 1.7 min.", "G₀W₀@r²SCAN quasiparticle energies with their ground state, 2 runs (12 atoms, 6 k-points): 68 s (383 bands, 105 eV screening cutoff) and 2.4 min (715 bands, 165 eV screening cutoff) on 4 vCPUs (AMD EPYC).", "G₀W₀@r²SCAN quasiparticle energies with their ground state (12 atoms, 6 k-points, 1,375 bands, 260 eV screening cutoff): 4.0 min on 16 vCPUs (AMD EPYC).", "r²SCAN single point with band energies, 2 runs (12 atoms): 7 s (72 k-points, bands at 19 k-points) and 12 s (256 k-points, bands at 30 k-points) on 4 vCPUs (AMD EPYC).", "r²SCAN single point with band energies (12 atoms, 256 k-points, bands at 53 k-points): 7 s on 16 vCPUs (AMD EPYC).", "r²SCAN DFPT permittivity and Born charges with their ground state (12 atoms, 90 k-points, 144-point k-mesh for the field's response in a reduced basis, 672-point k-mesh for the sum of the electric susceptibility): 86 s on 16 vCPUs (Intel Xeon).", "BSE@r²SCAN singlet and triplet excitons with their ground state and RPA screening, 5 runs (12 atoms): from 33 s (36 k-points, 9 valence and 7 conduction bands, 113 empty bands in the screening, 50 eV screening cutoff) to 2.8 min (36 k-points, 18 valence and 28 conduction bands, 367 empty bands in the screening, 110 eV screening cutoff) on 16 vCPUs, summing to 7.4 min.", "BSE@G₀W₀@r²SCAN singlet exciton with its quasiparticle energies and ground state (12 atoms, 80 k-points, 9 valence and 7 conduction bands, 318 empty bands in the screening, 100 eV screening cutoff): 7.0 min on 16 vCPUs (AMD EPYC).", "Together these used 5.7 vCPU-hours."]}}